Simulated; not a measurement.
{"formula": "Ag2WS4", "space_group": "I-42m", "property": "band gap", "method": {"name": "HSE06, without phonons or spin–orbit coupling, but for the values that name the coupling", "program": "dft", "known_error": "In our tests on nine compounds of Cu with an early transition metal, HSE06 was usually too wide, by 0.3 eV on average, and in two such oxides of Ag it was within 0.25."}, "notes": ["The change that spin–orbit coupling makes to the gap is from HSE06 made self-consistent with it.", "Coordinates of k are in the reciprocal axes of the conventional cell."], "caution": "The crystal's structure or ground state is in some doubt; see the notes after the results.", "values": {"band_gap_eV": 2.11, "gap_type": "indirect", "valence_top_at": "zone-boundary point k = (0.5, 0.5, 0)", "conduction_bottom_at": "Γ", "least_direct_gap_eV": 2.49, "least_direct_gap_at": "zone-boundary point k = (0.5, 0.5, 0)", "band_gap_with_spin_orbit_eV": 2.07, "least_direct_gap_with_spin_orbit_eV": 2.42}, "structure": {"cell": {"a": 5.911, "c": 9.596}, "sites": [["Ag", "4c", 0, 0.5, 0], ["W", "2a", 0, 0, 0], ["S", "8i", 0.2115, 0.2115, 0.1429]], "relaxed_in": "r²SCAN+rVV10", "starting_structure": "a guess, made by putting other elements into another crystal's structure, and relaxing or resizing it with learned potentials"}, "ground_state": {"method": "r²SCAN+rVV10", "program": "dft", "energy_above_hull_meV_per_atom": 106, "band_gap_eV": 1.46, "band_gap_with_spin_orbit_eV": 1.43, "magnetic_order": "none"}, "notes_on_the_results": {"notes": ["The remaining notes are on the crystal's structure and ground state.", "Only estimates put some other structures of this formula higher, so one may still be lower. They rest partly on a stored DFT result in the DFT code's r²SCAN, shifted by a fit to the scale of the DFT code's r²SCAN+rVV10, and partly on a structure that a learned potential relaxed, and DFT didn't."]}, "run_times": {"this_property": ["HSE06 single point with band energies, 2 runs (7 atoms): 7 s (3×3×3 k-mesh, bands at 2 k-points) and 14 s (5×5×5 k-mesh, bands at 5 k-points) on 16 vCPUs (AMD EPYC).", "HSE06+SOC single point with band energies (7 atoms, 3×3×3 k-mesh, bands at 2 k-points): 65 s on 16 vCPUs (Intel Xeon).", "Together these used 23 vCPU-minutes."]}}